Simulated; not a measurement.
{"formula": "Ni3GaB", "space_group": "P6_3/mmc", "property": "plasma frequency and Fermi velocity", "method": {"name": "r²SCAN", "program": "The DFT code and BoltzTraP2 26.3.1", "known_error": "In our tests on 28 metals, its plasma frequencies missed the measured ones by 13% in the median and were mostly too high, most of all in the magnets Fe and FeSn, at 1.7 and 2.6 times the measured."}, "notes": ["BoltzTraP2 interpolated the bands from 1037 irreducible k-points. The sums over the Fermi surface are at 300 K, without spin–orbit coupling. The plasma frequency is Drude's, unscreened. All electrons are taken to have one mean free path λ, which isn't calculated. Correlations that make electrons heavier are left out."], "values": {"plasma_frequency_eV": 4.1, "rms_fermi_velocity_1e5_m_per_s": 3.63, "resistivity_times_mean_free_path_1e-16_ohm_m2": 11.5, "lowest_plasma_frequency_eV": 3.98, "highest_plasma_frequency_eV": 4.34, "resistivity_times_mean_free_path_along_best_axis_1e-16_ohm_m2": 10.6, "resistivity_times_mean_free_path_along_worst_axis_1e-16_ohm_m2": 12.0}, "structure": {"cell": {"a": 5.487, "c": 3.974}, "sites": [["Ni", "6h", 0.8185, 0.637, 0.25], ["Ga", "2c", "1/3", "2/3", 0.25], ["B", "2a", 0, 0, 0]], "relaxed_in": "r²SCAN", "starting_structure": "a calculated one from the Alexandria database"}, "ground_state": {"method": "r²SCAN", "program": "dft", "energy_above_hull_meV_per_atom": 82, "magnetic_order": "none"}, "notes_on_the_results": {"notes": ["The plasma frequency is 3.98 eV in the ab plane and 4.34 along c, with a root mean square of 4.10. On their own k-mesh, these sums have 0.51 states per eV and atom at the Fermi level.", "The resistivity times λ is 12.0 × 10⁻¹⁶ Ω m² in the ab plane and 10.6 along c, with a harmonic mean of 11.5."]}, "run_times": {"this_property": ["r²SCAN single point with band energies, 2 runs (10 atoms, 490 k-points): 17 s (bands at 84 k-points) and 18 s (bands at 171 k-points) on 4 vCPUs (AMD EPYC).", "r²SCAN single point with band energies, 5 runs (10 atoms, 490 k-points): from 10 s (bands at 396 k-points) to 16 s (bands at 1,037 k-points) on 16 vCPUs (AMD EPYC), summing to 67 s.", "BoltzTraP2, band interpolation and Boltzmann transport, 4 runs (10 atoms, 6 bands): from 6 s (171 irreducible k-points) to 15 s (1,037 irreducible k-points) on 4 vCPUs (AMD EPYC), summing to 35 s.", "Together these used 23 vCPU-minutes."]}}